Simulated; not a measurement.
{"formula": "Cr2RhTe6", "space_group": "P-31m", "property": "electric field gradients and quadrupole couplings", "method": {"name": "r²SCAN+rVV10", "program": "dft", "known_error": "In our tests on 74 crystals, none a known magnet or with a U, 83 quadrupole couplings lay typically 10% from the measured ones, but small ones can be far off, and in four salts with nearly degenerate d orbitals Fe's Mössbauer splittings were mostly 1.6 to 3 times too large."}, "notes": ["The gradients are for atoms at rest. Vzz is the tensor's principal value of largest size. A coupling is the size of eQVzz/h, for the isotope's tabulated quadrupole moment Q (Stone, IAEA, INDC(NDS)-0833, 2021).", "Spin–orbit coupling is left out, which can move the gradients at and beside Te. In our tests it moved some heavy elements' by next to nothing, and Bi's in Bi₂Se₃ by over half.", "The gradients are those of the magnetic state, whose order, uneven filling of the orbitals or slight distortion can give a site a gradient or an asymmetry that the structure's symmetry forbids. Where it makes a site's atoms differ, the largest is given. An NQR line leaves out the hyperfine field of that order, which would split it.", "The remaining notes are on the crystal's structure and ground state.", "r²SCAN+rVV10 can give a metal moments that are too large, or that the real one lacks, and can choose the wrong order."], "caution": "Some of these results are doubtful; see the notes after them.", "values": {"sites": {"Cr": {"Vzz_1e21_V_per_m2": 0.02}, "Rh": {"Vzz_1e21_V_per_m2": 0.39, "asymmetry": 0.0}, "Te": {"Vzz_1e21_V_per_m2": 15.2, "asymmetry": 0.22}}}, "structure": {"cell": {"a": 6.691, "c": 5.913}, "sites": [["Cr", "2c", "1/3", "2/3", 0], ["Rh", "1a", 0, 0, 0], ["Te", "6k", 0.3293, 0, 0.253]], "relaxed_in": "r²SCAN+rVV10", "starting_structure": "a calculated one from the Alexandria database"}, "ground_state": {"method": "r²SCAN+rVV10", "program": "dft", "energy_above_hull_meV_per_atom": 54, "magnetic_order": "antiferromagnetic"}, "notes_on_the_results": {"notes": ["By Löwdin's projections, Cr's d orbitals hold 4.95 electrons, and dxy + dx²−y² − (dxz + dyz)/2 − dz² is +0.01, with z along the axis of Vzz. These counts move charge from anions to cations, so they compare only between sites with like neighbours, and to about 0.03 electron. A positive imbalance makes Vzz more positive, but uneven p orbitals, which aren't counted, often outweigh it.", "At Rh and Te, a coarser mesh of k-points may change the gradient by up to a quarter, or by 0.04 × 10²¹ V/m² where it is small.", "At Cr the asymmetry comes out as 0.00, with Vzz along c, and 53Cr's coupling and highest NQR line as 0.09 and 0.045 MHz. Only Vzz is given as a value, and it shows only that the gradient is near zero, since in a metal so small a one may be mostly the k-mesh's noise."]}, "run_times": {"this_property": ["r²SCAN+rVV10 single point with electric field gradients, 2 runs (18 atoms, spin-polarised): 43 s (320 k-points) and 58 s (600 k-points) on 16 vCPUs (AMD EPYC).", "r²SCAN+rVV10 single point (18 atoms, 256 k-points, spin-polarised): 58 s on 16 vCPUs (AMD EPYC).", "Together these used 42 vCPU-minutes."]}}